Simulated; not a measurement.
{"formula": "ZrMo2", "space_group": "Fd-3m", "property": "relaxed structure and ground state", "method": {"name": "vdW-DF3-opt2", "program": "VASP 6.6.1", "in_general": "The crystal is relaxed with density functional theory in VASP, a plane-wave PAW code, using vdW-DF3-opt2, a nonlocal van der Waals functional, with spin. DFT starts from a learned potential's guess (PET-MAD or PET-OMat) where that lies near the starting structure, and from the starting structure too where the guess goes far. A few collinear magnetic orders are tried wherever a moment survives, and the relaxation keeps the starting symmetry unless such an order lowers it. All this is at 0 K, for perfectly ordered crystals, without zero-point energy, spin–orbit coupling or a Hubbard U. VASP gives the energies, forces and stresses, and our own optimiser moves the atoms and the cell, with the stress corrected for the finite cutoff."}, "values": {"volume_Å3_per_atom": 18.02, "density_g_per_cm3": 8.7, "formation_energy_eV_per_atom": -0.127, "band_gap_eV": 0.0, "magnetic_order": "none"}, "structure": {"origin_choice": 2, "cell": {"a": 7.563}, "sites": [["Zr", "8a", 0.125, 0.125, 0.125], ["Mo", "16d", 0.5, 0.5, 0.5]], "relaxed_in": "vdW-DF3-opt2", "starting_structure": "a measured one from the Crystallography Open Database", "before_relaxation": {"space_group": "Fd-3m", "origin_choice": 2, "cell": {"a": 7.587}, "sites": [["Zr", "8a", 0.125, 0.125, 0.125], ["Mo", "16d", 0.5, 0.5, 0.5]]}}, "measured": ["Measured at an unlisted temperature: a = 7.587 Å (Rapp, Journal of the Less-Common Metals 21, 27, 1970; COD 1522745). The relaxed volume is 0.9% smaller."], "notes_on_the_results": {"notes": ["Relaxed ZrMo₂: space group Fd-3m, 6 atoms in the primitive cell, 18.02 Å³ per atom, 8.70 g/cm³", "Neighbours: Zr has 12 Mo at 3.14 Å and 4 Zr at 3.27 Å. Mo has 6 Mo at 2.67 Å and 6 Zr at 3.14 Å [icosahedron].", "Formation energy: −0.127 eV per atom, from hcp Zr (space group P6_3/mmc) and bcc Mo (space group Im-3m).", "Magnetism: no moments. No lower state came from starting with parallel spins.", "Band gap (vdW-DF3-opt2): none, so it is a metal. The density of states at the Fermi level, averaged over about 0.1 eV, is 0.54 per eV per atom."]}, "run_times": {"this_calculation": ["VASP, vdW-DF3-opt2 single point, 4 runs (6 atoms): from 30 s (432 k-points) to 47 s (6×6×6 k-mesh, spin-polarised, light settings) on 16 vCPUs, summing to 2.4 min.", "The learned potential PET-OMat, finite-difference Hessian to precondition DFT's relaxation (6 atoms): 7 s on 4 vCPUs (AMD EPYC).", "VASP, vdW-DF3-opt2 relaxation (6 atoms, 6×6×6 k-mesh, 3 steps): 94 s on 16 vCPUs (Intel Xeon).", "VASP, vdW-DF3-opt2 single point with band energies (6 atoms, 432 k-points, bands at 45 k-points): 52 s on 16 vCPUs (Intel Xeon).", "Together these used 77 vCPU-minutes."]}}